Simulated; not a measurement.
{"formula": "Zr7Ni10", "space_group": "Cmce", "property": "optical response and colour of a metal", "method": {"name": "r²SCAN", "program": "dft", "known_error": "In our tests on 21 metals, its reflectance near 633 nm missed the measured one by 4 percentage points in the median, but by 19 to 28 in copper, TiN and AuAl₂, and in an earlier test by 38 in VN."}, "notes": ["The spectrum is that of independent particles, without local fields or spin–orbit coupling. The free electrons' damping isn't calculated, but taken as 0.1 eV. The transitions between bands are smeared by 0.1 eV, and their lifetimes, which would smooth peaks and dips, are left out.", "A reflectance is a flat surface's at normal incidence, and the colour is that of its mirror reflection in daylight. They and ε are means over polarisations. The film is free-standing and has that mean ε, and the sunlight is AM1.5G. The sphere is far smaller than the wavelength, and a value for a range is a mean over photon energy. The dip is the lowest clear local minimum from 390 to 750 nm, and its place is only rough.", "The lowest plasmon is taken as the first energy at which ε₁ rises through zero with an ε₂ under 2, or under 5 if that zero is sharp. The strongest peak of energy loss can lie far higher. Over 8 eV ε₁ often grazes zero, so the plasmon can be many eV wide, and another zero could have counted. Its energy hasn't been tested against measurement."], "values": {"unscreened_plasma_energy_of_free_electrons_eV": 1.88, "polarisation_of_plasmon_and_onset": "none, as they are those of the mean ε", "lowest_plasmon_eV": 15.55, "interband_onset_eV": null, "reflectance_percent": {"450 nm": 50, "550 nm": 54, "633 nm": 54, "650 nm": 56}, "permittivity_at_633_nm": {"ε1": -1.0, "ε2": 20}, "dip_in_reflectance": {"wavelength_nm": 410, "reflectance_percent": 48}, "interband_ε2": {"0.5 eV": 121, "0.75 eV": 65, "1 eV": 41, "1.25 eV": 31, "1.5 eV": 26, "2 eV": 19, "3 eV": 15, "5 eV": 9.9}, "plasmonic_quality_−ε1/ε2_at_633_nm": 0.05, "colour_CIELAB": {"L*": 78, "a*": -1, "b*": 3, "C*": 4}, "sunlight_absorbed_by_an_opaque_piece_percent": 40, "daylight_through_a_10_nm_film_percent": 23, "width_of_hyperbolic_range_eV": 0.0, "absorption_of_a_small_sphere_in_water_um2_per_um3": {"400 to 700 nm": 14, "700 to 1350 nm": 5.0}, "mean_interband_ε2_from_800_to_2500_nm": 50}, "structure": {"cell": {"a": 12.337, "b": 9.118, "c": 9.121}, "sites": [["Zr", "4a", 0, 0, 0], ["Zr", "8d", 0.3085, 0, 0], ["Zr", "8e", 0.25, 0.2482, 0.25], ["Zr", "8f", 0, 0.1861, 0.314], ["Ni", "8f", 0, 0.1069, 0.6058], ["Ni", "16g", 0.145, 0.0081, 0.7926], ["Ni", "16g", 0.1452, 0.2078, 0.0076]], "relaxed_in": "r²SCAN", "starting_structure": "a measured one from the Crystallography Open Database"}, "ground_state": {"method": "r²SCAN", "program": "dft", "energy_above_hull_meV_per_atom": 19, "magnetic_order": "none"}, "notes_on_the_results": {"notes": ["The mean ε₁ first rises through zero at 2.02 eV, but with an ε₂ of 19 that is too damped to count as a plasmon. The lowest zero that is sharp, or has little loss, is the plasmon at 15.55 eV.", "The mean ε₂ of the transitions between bands is already over 1 at 0.3 eV, the lowest energy that is looked at, so no onset is given. A clear window, in which it stays under 1 just above the plasmon, is looked for only where the plasmon lies under 5 eV.", "At 633 nm, by axis, ε is −2.9 + 19i along a, 0.19 + 20i along b and −0.33 + 20i along c. Depending on the polarisation, it reflects 56% along a, 53% along b and 54% along c, a contrast of 3 points.", "The absorption of a small sphere of it in water has no strong, clear peak between 0.5 and 5 eV, but rises to 54 μm² per μm³ by 5 eV. The sphere's plasmon needs ε₁ near −3.5 and a small ε₂.", "From 2.57 eV to 2.89 eV, ε₁ is negative for one polarisation and positive for another, and that is the widest of several such stretches. But to count as hyperbolic it has to be larger in size than ε₂ in both, and no such range is 0.05 eV wide. Within that stretch it comes nearest at 2.66 eV, where ε is 1.2 + 15i along a, −0.60 + 16i along b and −1.3 + 17i along c."]}, "run_times": {"this_property": ["r²SCAN single point with independent-particle optics (34 atoms, 128 k-points, 64-point k-mesh for the optics, 591 bands, k·p interpolation between the k-points): 3.2 min on 16 vCPUs (AMD EPYC)."]}}